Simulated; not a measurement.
{"formula": "Ba2WO3F4", "space_group": "Cc", "property": "point defect", "of": {"defect": "interstitial H"}, "method": {"name": "HSE06 supercell at one k-point, with the atoms held where r²SCAN left them after a search in PBEsol, and corrected for its size", "program": "VASP 6.6.1, with our DFT code for the band gap and the permittivities, and pydefect 0.10.1 for the correction", "known_error": "Hydrogen's levels were 0.09 eV from measured ones on average in eight semiconductors, though in wide gaps it came out deep where a shallow state is also seen."}, "notes": ["Charges from +1 to −1 were calculated, in a supercell of 80 atoms whose images lie 11.5 Å apart. There, at one mean-value k-point, away from Γ, VASP relaxed twelve defect structures with PBEsol, and then, with r²SCAN, the best at each charge that the defect held. A relaxation stops, often at its first step in the second functional, once it is predicted to gain under 4 meV more in the first or 8 meV in the second, and that gain is counted. One that runs out of steps may have up to 50 meV left. The size correction (after Kumagai and Oba) uses a static permittivity of 10.4 to 19.5 by axis.", "Only its likeliest places were calculated, so a lower one may have been missed. Only the nearest neighbours are listed, so longer bonds may be left out.", "In such a compound of W, HSE06's gap may be too wide as well as too narrow, and the levels' depths err with it.", "The remaining notes are on the crystal's structure and ground state.", "In a wide-gap oxide of Ti, V, Nb, Ta, Mo or W, the gap in r²SCAN is typically 0 to 15% below the measured edge of absorption, by our tests.", "With spin–orbit coupling a gap in r²SCAN is usually too narrow, so it needn't be nearer the real one than the gap without."], "values": {"host_band_gap_eV": 5.29, "stable_charges": [1, 0], "transition_levels": [{"charges": "+1/0", "above_valence_band_eV": 4.05, "below_conduction_band_eV": 1.24}]}, "structure": {"cell": {"a": 11.481, "b": 9.438, "c": 7.186, "beta": 126.06}, "sites": [["Ba", "4a", 0, 0.1181, 0], ["Ba", "4a", 0.2076, 0.3246, 0.6716], ["W", "4a", 0.3827, 0.031, 0.5483], ["O", "4a", 0.0583, 0.4077, 0.1783], ["O", "4a", 0.2833, 0.1835, 0.3929], ["O", "4a", 0.3674, 0.0607, 0.7919], ["F", "4a", 0.0022, 0.1507, 0.3785], ["F", "4a", 0.1886, 0.0834, 0.893], ["F", "4a", 0.32, 0.4628, 0.0567], ["F", "4a", 0.4619, 0.1664, 0.1905]], "relaxed_in": "r²SCAN", "starting_structure": "a calculated one from the Materials Project"}, "ground_state": {"method": "r²SCAN", "program": "our DFT code", "energy_above_hull_meV_per_atom": 0, "magnetic_order": "none"}, "notes_on_the_results": {"notes": ["VASP then ran HSE06 on three of the defect's structures and on the perfect cell, with the atoms held. Those are the states that were stable in r²SCAN or might become so, and the hybrid hasn't tested any other charge. The valence-band top is the perfect cell's highest level, moved by r²SCAN's step from its k-point to the true top, and the gap of 5.3 eV is HSE06's by our DFT code. These values leave out spin–orbit coupling, which narrows the ground state's gap by 0.11 eV.", "As the Fermi level rises through the gap, the defect's charge goes from +1 to 0. (+1/0) lies 4.05 eV above the valence-band top and 1.24 eV below the conduction-band bottom. No negative state was found to be stable in the gap.", "Counting from the valence-band top, the study from r²SCAN's energies, in the same gap, has (+1/0) at 4.17 eV.", "At a charge of +1, it has 1 F at 1.16 Å and 1 O at 1.18 Å, and one F atom has moved 1.2 Å towards it. At a charge of 0, with one unpaired electron and 77% of the atoms' spin on one W, it has 1 O at 1.02 Å, and one F atom has moved 1.1 Å towards it."]}, "run_times": {"this_property": ["Our DFT code, r²SCAN single point (20 atoms, 32 k-points): 19 s on 4 vCPUs (Intel Xeon).", "Our DFT code, HSE06 single point with band energies (20 atoms, 18 k-points, bands at 2 k-points): 53 s on 16 vCPUs (AMD EPYC).", "Our DFT code, r²SCAN single point with band energies (20 atoms, 60 k-points, bands at 4 k-points): 28 s on 4 vCPUs (Intel Xeon).", "Our DFT code, r²SCAN DFPT Γ-point phonons, permittivity and Born charges with their ground state (20 atoms, 32 k-points, further k-points of its own for the field's response): 57 s on 16 vCPUs (AMD EPYC).", "pydefect, finite-size charge corrections, 14 runs: 1 to 3 s each on 4 vCPUs, summing to 32 s.", "Its runs, timed or not, include those on the perfect crystal, and the semilocal search for the defect's structures."]}}